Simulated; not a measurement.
{"material": "amorphous SiO₂/largely crystalline HfO₂ with an oxide layer of Tl", "family": "dipole layers between amorphous silica and largely crystalline hafnia", "design": {"dopant": "Tl", "codopant": null, "share": 50}, "added_cations_1e14_per_cm2": {"Tl": 7.26}, "method": "Learned potentials made this structure. NEP89 quenched the two films, and PET-MAD relaxed them, and then, with every mass set to 25 u, melted the middle of the stack at 5000 K, held it at 3200 K for 4.5 ps, cooled it to 1400 K in 9 ps and then to 100 K, and relaxed it. r²SCAN at 500 eV (PAW, Γ point, dipole correction) then relaxed it for up to 12 steps, towards 0.12 eV/Å. Atoms tagged 0 stayed where the potentials put them, and those tagged 2 moved as one body. The undoped stacks' and crystalline oxides' values were calculated beforehand in the DFT code, with the same PAW files. A threshold shift is the vacuum step of a blank, which is the same stack with a layer of HfO₂, less this stack's.", "check_against_measurements": "This method missed its check: for six elements, differences between mean shifts were 0.32 V off, where 0.25 was allowed and predicting no change gives 0.44. That supports a large change's direction, and not its size. The other quantities are unchecked. No measured shift was compared for Tl.", "limits": "There is no silicon channel, gate metal or fixed charge, and the layer was put at the interface by hand. The potentials have no explicit long-range electrostatics. PET-MAD's energies favour large dipoles more than r²SCAN's do, so it probably exaggerates differences between layers. The slab's free faces can set its gap. The melt's height is fixed by an assumed volume for each oxide, which the added thickness mostly repeats.", "note": "This is one small glass. Its step scatters from glass to glass by 0.6 to 1.2 V, depending on the layer, so only the mean of many is a prediction. A state's shares are as the DFT code divides it among the atoms, and another division would give other shares.", "zero_of_the_shifts": "The blank only adds HfO₂ to HfO₂, which should shift nothing, yet its vacuum step lies 0.26 ± 0.05 V from that of the stack with no layer, for an unknown cause. So the zero of these shifts is unsure by about that much, and those from the blank were mostly more negative than the measured ones.", "threshold_shift_of_all_cells_V": {"mean": -1.111, "standard_error": 0.082, "cells": 122, "mean_from_the_stack_with_no_layer": -0.859}, "r2SCAN": {"vacuum_step_hafnia_less_silica_eV": -0.529, "slab_gap_eV": 3.134, "highest_filled_state_shares": {"O": 0.66, "Si": 0.0, "Hf": 0.03, "Tl": 0.3}, "lowest_empty_state_shares": {"O": 0.32, "Si": 0.01, "Hf": 0.04, "Tl": 0.63}, "threshold_shift_V": -0.561, "largest_force_left_eV_per_angstrom": 0.116, "dopants": {"Tl": {"effective_coordination_number": 2.79, "oxygen_bond_angstrom": 2.542, "share_of_its_oxygens_on_Si": 0.25, "share_of_its_oxygens_on_Hf": 0.75}}, "Si_O_Si_bridges": 47, "oxygens_on_one_Si": 2, "O_O_bonds": 0}, "structure_from_the_learned_potentials": {"cell_angstrom": [10.5, 10.5, 29.0], "elements": "O O O Si O O Si Si O O O O O O Si O O Si Si O O O Si O O Si Si Si Si O O O Si Si O O O O O O O O O Si O Si O O O O O O Si Si Si O Si O Si O Si O O Si O Si Si O O O O O O O Hf Hf O O O Hf O O O Hf O Hf Hf O O O O Hf O Hf O O Hf O Hf O Hf O O Hf O Hf O O O O O O Hf O O O O Hf Hf Hf O O O O O Hf O Hf O O O Hf Hf Hf O O Hf O Hf O O O O O Tl O O Tl Tl O Tl Tl O Tl Tl Tl", "tags": "010101000100110001111001111100000010100001110011001100111000000011110011212111122111122221111111211112222122122221112211222111121211211221221121111111111111", "positions_angstrom": [[1.491, 1.993, 8.65], [2.23, 4.133, 10.026], [9.067, 2.102, 5.144], [4.613, 9.325, 11.536], [9.126, 8.83, 7.302], [2.276, 0.792, 13.64], [10.117, 4.784, 8.025], [3.852, 3.66, 6.313], [1.049, 8.034, 7.368], [4.748, 8.786, 10.016], [8.272, 7.332, 5.301], [5.706, 0.946, 7.871], [7.357, 2.146, 9.615], [0.391, 10.074, 8.957], [5.2, 6.271, 6.927], [8.322, 10.027, 5.106], [3.523, 3.583, 7.873], [0.747, 0.974, 9.675], [2.075, 4.234, 11.621], [0.491, 4.271, 12.021], [9.197, 6.186, 11.574], [2.605, 4.09, 5.4], [10.39, 8.672, 8.304], [1.618, 0.775, 11.03], [2.644, 5.725, 12.051], [8.467, 2.053, 10.824], [7.568, 9.851, 11.257], [9.67, 4.676, 11.18], [1.323, 4.971, 5.775], [8.034, 4.657, 5.498], [4.728, 7.453, 5.922], [4.507, 6.543, 8.375], [7.152, 0.854, 8.622], [3.943, 8.838, 6.217], [2.585, 7.387, 9.911], [4.949, 4.838, 6.223], [9.989, 4.688, 9.608], [9.481, 3.463, 7.322], [6.614, 1.457, 5.425], [8.233, 0.871, 7.403], [0.058, 4.29, 5.036], [7.362, 10.074, 9.637], [2.773, 2.931, 12.308], [3.844, 7.886, 9.014], [1.112, 4.947, 7.403], [1.286, 8.006, 5.756], [9.866, 1.669, 10.161], [3.894, 2.11, 9.982], [4.82, 10.1, 5.791], [6.773, 6.34, 7.189], [8.546, 3.53, 11.505], [10.001, 7.698, 9.535], [9.26, 3.594, 5.704], [5.319, 1.043, 6.281], [2.81, 2.871, 9.121], [3.536, 8.241, 12.224], [2.715, 1.239, 12.159], [9.29, 6.03, 7.386], [9.034, 8.709, 5.677], [0.013, 8.662, 5.028], [8.076, 6.075, 6.305], [2.578, 8.879, 5.367], [1.52, 6.485, 5.278], [8.101, 0.973, 5.78], [6.204, 9.322, 11.994], [2.402, 7.26, 11.52], [9.835, 7.632, 11.132], [0.84, 7.705, 11.8], [3.565, 8.89, 7.796], [4.25, 2.17, 5.884], [4.083, 0.313, 11.882], [7.977, 0.849, 11.819], [6.921, 5.416, 23.266], [0.271, 5.626, 18.064], [4.209, 5.653, 23.366], [4.49, 8.842, 19.614], [2.546, 3.918, 20.062], [7.218, 0.282, 16.647], [1.487, 3.866, 16.174], [4.326, 1.751, 23.405], [8.233, 0.302, 23.408], [5.585, 0.154, 19.67], [10.48, 3.793, 19.609], [9.778, 9.092, 19.829], [6.095, 5.55, 16.895], [6.991, 7.344, 22.58], [1.427, 3.609, 21.797], [5.288, 7.366, 23.799], [0.007, 3.534, 23.385], [0.094, 7.268, 20.09], [0.889, 1.928, 18.266], [1.468, 3.9, 18.169], [1.804, 7.215, 16.238], [1.481, 0.053, 17.901], [8.325, 1.301, 21.022], [2.796, 8.884, 18.533], [9.584, 9.124, 23.201], [3.396, 9.595, 21.248], [3.973, 5.377, 19.699], [5.49, 3.985, 19.731], [9.326, 2.17, 19.372], [8.05, 8.102, 23.972], [8.336, 6.226, 21.435], [9.199, 5.153, 22.96], [5.716, 2.0, 21.972], [6.806, 4.069, 18.237], [2.74, 2.16, 22.324], [4.919, 5.44, 21.551], [3.392, 0.628, 17.292], [2.355, 5.066, 22.803], [3.004, 0.043, 23.565], [8.508, 9.057, 21.491], [6.411, 3.922, 21.818], [7.938, 5.859, 18.51], [5.781, 2.54, 17.333], [2.662, 6.816, 20.346], [10.282, 6.813, 23.446], [4.199, 8.98, 23.035], [6.721, 7.346, 17.738], [5.442, 0.608, 17.73], [4.656, 3.701, 23.88], [5.517, 0.061, 23.526], [8.044, 3.34, 22.864], [8.457, 2.958, 17.762], [2.952, 5.459, 17.97], [9.432, 5.53, 19.738], [7.956, 3.83, 20.211], [9.41, 1.845, 22.742], [7.881, 7.995, 16.145], [0.231, 0.396, 23.353], [5.304, 7.006, 19.34], [8.818, 9.643, 16.995], [6.853, 0.16, 21.9], [1.629, 7.224, 18.227], [9.258, 0.283, 18.666], [2.902, 7.394, 23.261], [1.713, 0.264, 21.832], [8.793, 8.809, 11.582], [1.319, 6.871, 22.054], [5.824, 8.815, 21.632], [0.344, 1.879, 21.273], [0.128, 5.212, 21.522], [0.861, 8.84, 22.168], [5.404, 8.97, 17.689], [7.151, 6.192, 14.613], [1.002, 10.254, 19.947], [0.12, 0.022, 16.244], [0.414, 2.141, 14.78], [4.048, 10.314, 14.932], [8.146, 8.545, 18.687], [10.409, 5.613, 15.624], [7.529, 2.338, 15.448], [0.2, 8.716, 17.932], [5.388, 3.856, 10.458], [3.501, 5.399, 15.524], [0.887, 8.772, 14.619]]}, "structure_after_r2SCAN": {"cell_angstrom": [10.5, 10.5, 29.0], "elements": "O O O Si O O Si Si O O O O O O Si O O Si Si O O O Si O O Si Si Si Si O O O Si Si O O O O O O O O O Si O Si O O O O O O Si Si Si O Si O Si O Si O O Si O Si Si O O O O O O O Hf Hf O O O Hf O O O Hf O Hf Hf O O O O Hf O Hf O O Hf O Hf O Hf O O Hf O Hf O O O O O O Hf O O O O Hf Hf Hf O O O O O Hf O Hf O O O Hf Hf Hf O O Hf O Hf O O O O O Tl O O Tl Tl O Tl Tl O Tl Tl Tl", "tags": "010101000100110001111001111100000010100001110011001100111000000011110011212111122111122221111111211112222122122221112211222111121211211221221121111111111111", "positions_angstrom": [[1.491, 1.993, 8.65], [2.282, 4.088, 10.045], [9.067, 2.102, 5.144], [4.548, 9.348, 11.579], [9.126, 8.83, 7.302], [2.005, 0.773, 13.694], [10.117, 4.784, 8.025], [3.852, 3.66, 6.313], [1.049, 8.034, 7.368], [4.68, 8.823, 10.043], [8.272, 7.332, 5.301], [5.706, 0.946, 7.871], [7.349, 2.152, 9.601], [0.385, 10.082, 8.93], [5.2, 6.271, 6.927], [8.322, 10.027, 5.106], [3.523, 3.583, 7.873], [0.738, 0.974, 9.665], [2.063, 4.205, 11.625], [0.478, 4.256, 11.984], [9.185, 6.189, 11.564], [2.605, 4.09, 5.4], [10.39, 8.672, 8.304], [1.565, 0.741, 11.035], [2.623, 5.7, 12.054], [8.465, 2.058, 10.799], [7.539, 9.861, 11.252], [9.653, 4.683, 11.17], [1.323, 4.971, 5.775], [8.034, 4.657, 5.498], [4.728, 7.453, 5.922], [4.507, 6.543, 8.375], [7.152, 0.854, 8.622], [3.943, 8.838, 6.217], [2.572, 7.367, 9.926], [4.949, 4.838, 6.223], [9.993, 4.697, 9.601], [9.481, 3.463, 7.322], [6.614, 1.457, 5.425], [8.233, 0.871, 7.403], [0.058, 4.29, 5.036], [7.348, 10.071, 9.629], [2.728, 2.876, 12.322], [3.827, 7.884, 9.029], [1.112, 4.947, 7.403], [1.286, 8.006, 5.756], [9.856, 1.68, 10.126], [3.912, 2.012, 9.925], [4.82, 10.1, 5.791], [6.773, 6.34, 7.189], [8.541, 3.531, 11.489], [10.014, 7.712, 9.547], [9.26, 3.594, 5.704], [5.319, 1.043, 6.281], [2.844, 2.839, 9.118], [3.513, 8.216, 12.242], [2.562, 1.166, 12.266], [9.29, 6.03, 7.386], [9.034, 8.709, 5.677], [0.013, 8.662, 5.028], [8.076, 6.075, 6.305], [2.578, 8.879, 5.367], [1.52, 6.485, 5.278], [8.101, 0.973, 5.78], [6.158, 9.38, 11.987], [2.38, 7.245, 11.541], [9.824, 7.64, 11.146], [0.822, 7.712, 11.838], [3.565, 8.89, 7.796], [4.25, 2.17, 5.884], [3.97, 0.304, 11.983], [7.97, 0.859, 11.8], [6.622, 6.531, 23.311], [-0.017, 6.738, 18.066], [3.91, 6.768, 23.411], [4.173, 9.975, 19.66], [2.246, 5.04, 20.095], [6.89, 1.362, 16.664], [1.268, 4.937, 16.24], [4.027, 2.866, 23.45], [7.934, 1.417, 23.453], [5.195, 1.289, 19.621], [10.171, 4.911, 19.622], [9.486, 10.202, 19.882], [5.763, 6.641, 16.978], [6.691, 8.459, 22.624], [1.128, 4.724, 21.842], [4.988, 8.481, 23.844], [-0.292, 4.649, 23.43], [-0.216, 8.373, 20.137], [0.602, 3.028, 18.307], [1.182, 5.005, 18.242], [1.584, 8.453, 16.229], [1.157, 1.14, 17.915], [8.028, 2.398, 21.059], [2.486, 9.978, 18.571], [9.284, 10.239, 23.246], [3.092, 10.714, 21.29], [3.681, 6.513, 19.745], [5.177, 5.095, 19.779], [9.053, 3.253, 19.422], [7.75, 9.217, 24.017], [8.037, 7.341, 21.48], [8.9, 6.268, 23.005], [5.417, 3.115, 22.017], [6.502, 5.148, 18.3], [2.44, 3.275, 22.369], [4.62, 6.556, 21.596], [3.052, 1.652, 17.242], [2.056, 6.181, 22.848], [2.705, 1.158, 23.61], [8.209, 10.172, 21.536], [6.112, 5.037, 21.863], [7.643, 6.936, 18.543], [5.47, 3.65, 17.336], [2.351, 7.926, 20.383], [9.983, 7.928, 23.49], [3.899, 10.095, 23.08], [6.428, 8.429, 17.816], [5.063, 1.707, 17.676], [4.357, 4.816, 23.925], [5.218, 1.176, 23.571], [7.745, 4.456, 22.909], [8.148, 4.026, 17.818], [2.669, 6.586, 17.993], [9.137, 6.646, 19.778], [7.653, 4.926, 20.251], [9.111, 2.96, 22.787], [7.556, 9.071, 16.212], [-0.068, 1.511, 23.398], [5.002, 8.138, 19.406], [8.494, 10.723, 17.034], [6.554, 1.276, 21.945], [1.327, 8.332, 18.224], [8.974, 1.372, 18.688], [2.603, 8.509, 23.306], [1.413, 1.379, 21.877], [8.753, 8.804, 11.571], [1.02, 7.986, 22.099], [5.525, 9.93, 21.677], [0.036, 3.006, 21.305], [-0.176, 6.316, 21.556], [0.562, 9.955, 22.213], [5.076, 10.05, 17.691], [6.845, 7.289, 14.686], [0.702, 11.37, 19.985], [-0.216, 1.083, 16.266], [0.524, 3.006, 14.846], [3.56, 9.788, 15.485], [7.834, 9.642, 18.752], [10.174, 6.603, 15.61], [7.315, 3.42, 15.562], [-0.116, 9.801, 17.979], [5.304, 3.36, 11.167], [3.328, 6.24, 15.608], [0.188, 9.79, 14.445]]}, "run_times": ["melt and quench of 2 cells with the learned potential PET-MAD, 64 runs (156 atoms): 1,839 to 5,260 s each on 4 vCPUs (AMD EPYC, Intel Xeon).", "r²SCAN relaxation, 122 runs (156 atoms): 89 to 1,435 s each on 16 vCPUs (AMD EPYC, Intel Xeon).", "HSE06 single point, 4 runs (156 atoms): 441 to 870 s each on 16 vCPUs (AMD EPYC, Intel Xeon)."]}